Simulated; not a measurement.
{"formula": "KTlCl4", "space_group": "I4_1/a", "property": "band gap under pressure", "method": {"name": "r²SCAN+rVV10, from cells of slightly less and more volume with the shape and atoms relaxed, at 0 K", "program": "dft", "known_error": "In our tests of r²SCAN on nine mostly stiff crystals without moments, the gap's dE/d ln V was on average 1.0 eV from the measured one and its dE/dP 7 meV per GPa, though a soft crystal's error per GPa can be many times that."}, "notes": ["The slopes leave out spin–orbit coupling, which can change them.", "The remaining notes are on the crystal's structure and ground state.", "The gap of a halide in r²SCAN+rVV10 is typically 25 to 35% too narrow, by our tests."], "caution": "Some of these results are doubtful; see the notes after them.", "values": {"gap_slope_with_pressure_meV_per_GPa": -6.8, "gap_slope_with_log_volume_eV": 0.12, "least_direct_gap_slope_with_log_volume_eV": 0.12, "hydrostatic_bulk_modulus_GPa": 17.8}, "structure": {"origin_choice": 2, "cell": {"a": 6.888, "c": 14.901}, "sites": [["K", "4a", 0, 0.25, 0.125], ["Tl", "4b", 0, 0.25, 0.625], ["Cl", "16f", 0.1733, 0.0037, 0.7138]], "relaxed_in": "r²SCAN+rVV10", "starting_structure": "a measured one from the Crystallography Open Database"}, "ground_state": {"method": "r²SCAN+rVV10", "program": "dft", "energy_above_hull_meV_per_atom": 0, "band_gap_eV": 2.73, "band_gap_with_spin_orbit_eV": 2.72, "magnetic_order": "none"}, "notes_on_the_results": {"notes": ["With 2% less and more volume (steps of 0.02 in ln V), and the shape and atoms relaxed, the pressure changes by +0.38 and −0.33 GPa, which is a bulk modulus of 17.8 GPa. Each 1% of volume changes a by 0.29% and c by 0.42%.", "The r²SCAN+rVV10 gap changes by −1 meV when squeezed and by +3 meV when stretched, so dE/d ln V is 0.12 eV and dE/dP is −6.8 meV per GPa. The two sides differ, so that slope is rough.", "The gap stays direct, so the least direct gap has nearly the same slope.", "A slope of under 1 eV in the volume is within the method's error, so even its sign is unsure.", "The remaining notes are on the crystal's structure and ground state.", "Only estimates put some other structures of this formula higher, so one may still be lower. They rest on stored DFT results in the DFT code's r²SCAN, shifted by a fit to the scale of the DFT code's r²SCAN+rVV10. Only the shift depends on structures that a learned potential relaxed."]}, "run_times": {"this_property": ["r²SCAN+rVV10 relaxation in a fixed cell, 5 runs (12 atoms, 128 k-points): from 7 s (1 step) to 13 s (3 steps) on 16 vCPUs (AMD EPYC), summing to 51 s.", "r²SCAN+rVV10 single point with band energies, 3 runs (12 atoms, 32 k-points, bands at 37 k-points): 6 to 8 s each on 16 vCPUs (AMD EPYC), summing to 21 s.", "Together these used 19 vCPU-minutes."]}}